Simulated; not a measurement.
{"formula": "ScPdGa5", "space_group": "P4/mmm", "property": "Bader charges", "method": {"name": "r²SCAN, with Bader's analysis of the density", "program": "our DFT code", "known_error": "In our tests on over 100 crystals, our DFT code's and VASP's mean charges of an element differed by 0.01 e in the median, and by about 0.3 e at most, in perchlorates, where our DFT code's match a calculation with all the electrons."}, "notes": ["Sites are numbered by element in the order of the structure's list, and are given only where an element's atoms differ by 0.05 e or more.", "A Bader charge is not an oxidation state: in a salt it's usually smaller, and in an alloy it also counts how the atoms share the space.", "Our own script averages the atoms' charges, and gives any maximum of the density on a bond between two like atoms of a non-metal or metalloid to those atoms.", "Electrons between the atoms, as in an electride, count as an atom's unless the density has a maximum there."], "structure": {"cell": {"a": 4.263, "c": 6.612}, "sites": [["Sc", "1a", 0, 0, 0], ["Pd", "1b", 0, 0, 0.5], ["Ga", "1c", 0.5, 0.5, 0], ["Ga", "4i", 0, 0.5, 0.2878]], "relaxed_in": "r²SCAN", "starting_structure": "a calculated one from the Alexandria database"}, "values": {"mean_charges_e": {"Sc": 1.43, "Pd": -0.94, "Ga": -0.1}, "charges_of_unlike_sites_e": {"Ga1": -0.39, "Ga2": -0.02}, "mean_basin_volumes_Å3": {"Sc": 11.3, "Pd": 19.3, "Ga": 17.9}}, "ground_state": {"method": "r²SCAN", "program": "our DFT code", "energy_above_hull_meV_per_atom": 0, "magnetic_order": "none"}, "run_times": {"this_property": ["Our DFT code, r²SCAN single point with Bader charges (7 atoms, 720 k-points): 16 s on 4 vCPUs (AMD EPYC)."]}}